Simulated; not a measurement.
{"material": "amorphous SiO₂/largely crystalline HfO₂ with an oxide layer of 75% Tl and 25% Sc", "family": "dipole layers between amorphous silica and largely crystalline hafnia", "design": {"dopant": "Sc", "codopant": "Tl", "share": 75}, "added_cations_1e14_per_cm2": {"Sc": 1.81, "Tl": 5.44}, "method": "Learned potentials made this structure. NEP89 quenched the two films, and PET-MAD relaxed them, and then, with every mass set to 25 u, melted the middle of the stack at 5000 K, held it at 3200 K for 4.5 ps, cooled it to 1400 K in 9 ps and then to 100 K, and relaxed it. r²SCAN at 500 eV (PAW, Γ point, dipole correction) then relaxed it for up to 12 steps, towards 0.12 eV/Å. Atoms tagged 0 stayed where the potentials put them, and those tagged 2 moved as one body. The undoped stacks' and crystalline oxides' values were calculated beforehand in the DFT code, with the same PAW files. A threshold shift is the vacuum step of a blank, which is the same stack with a layer of HfO₂, less this stack's.", "check_against_measurements": "This method missed its check: for six elements, differences between mean shifts were 0.32 V off, where 0.25 was allowed and predicting no change gives 0.44. That supports a large change's direction, and not its size. The other quantities are unchecked. Measured with Sc alone, in other stacks: −0.05 V for a whole film of its oxide, with fixed charge taken out (Adachi et al., ECS Transactions 11(4), 157, 2007). No measured shift was compared for Tl.", "limits": "There is no silicon channel, gate metal or fixed charge, and the layer was put at the interface by hand. The potentials have no explicit long-range electrostatics. PET-MAD's energies favour large dipoles more than r²SCAN's do, so it probably exaggerates differences between layers. The slab's free faces can set its gap. The melt's height is fixed by an assumed volume for each oxide, which the added thickness mostly repeats.", "note": "This is one small glass. Its step scatters from glass to glass by 0.6 to 1.2 V, depending on the layer, so only the mean of many is a prediction. A state's shares are as the DFT code divides it among the atoms, and another division would give other shares.", "zero_of_the_shifts": "The blank only adds HfO₂ to HfO₂, which should shift nothing, yet its vacuum step lies 0.26 ± 0.05 V from that of the stack with no layer, for an unknown cause. So the zero of these shifts is unsure by about that much, and those from the blank were mostly more negative than the measured ones.", "threshold_shift_of_all_cells_V": {"mean": -1.043, "standard_error": 0.072, "cells": 125, "mean_from_the_stack_with_no_layer": -0.776}, "r2SCAN": {"vacuum_step_hafnia_less_silica_eV": 0.428, "slab_gap_eV": 3.313, "highest_filled_state_shares": {"O": 0.69, "Si": 0.0, "Hf": 0.04, "Sc": 0.0, "Tl": 0.27}, "lowest_empty_state_shares": {"O": 0.4, "Si": 0.05, "Hf": 0.02, "Sc": 0.1, "Tl": 0.43}, "threshold_shift_V": -0.975, "largest_force_left_eV_per_angstrom": 0.116, "dopants": {"Sc": {"effective_coordination_number": 4.36, "oxygen_bond_angstrom": 2.035, "share_of_its_oxygens_on_Si": 0.56, "share_of_its_oxygens_on_Hf": 0.44}, "Tl": {"effective_coordination_number": 3.83, "oxygen_bond_angstrom": 2.659, "share_of_its_oxygens_on_Si": 0.7, "share_of_its_oxygens_on_Hf": 0.35}}, "Si_O_Si_bridges": 43, "oxygens_on_one_Si": 10, "O_O_bonds": 0}, "structure_from_the_learned_potentials": {"cell_angstrom": [10.5, 10.5, 29.0], "elements": "O O Si Si O O O O O Si O O O Si Si Si O O Si O Si O O Si O Si O Si O O O O O O O Si Si O Si O Si Si Si O O O Si Si O Si O O O O Si O O Si O O O O O O Si O O O O O Si O Hf O O O O Hf Hf Hf O O O O O Hf O Hf O Hf O O O O Hf Hf O O Hf O O O Hf Hf Hf O O O O Hf O O Hf O O Hf Hf O O O O O O O O Hf O Hf O O O O Hf O O O Hf Hf O Hf O O Hf O Sc Tl Tl Tl Tl O O O Tl O Tl Sc O O", "tags": "01011100010100111110101100111011011000000010000101000001101110110101001122121222111121212111222212121112122211222112112212211112111212212221121211111111111111", "positions_angstrom": [[4.548, 9.423, 6.24], [9.826, 3.496, 9.301], [1.286, 8.733, 8.85], [0.509, 2.467, 9.73], [3.483, 2.271, 13.544], [3.716, 1.717, 10.929], [8.358, 1.677, 8.411], [8.595, 7.397, 7.704], [8.01, 4.345, 7.516], [4.494, 5.435, 10.015], [7.079, 8.586, 5.751], [0.081, 1.338, 10.797], [4.397, 6.359, 8.628], [4.321, 5.8, 7.131], [5.311, 2.018, 16.833], [3.435, 1.08, 12.431], [8.9, 8.626, 10.031], [8.829, 4.523, 12.277], [9.393, 5.732, 11.488], [0.946, 1.65, 8.393], [9.35, 7.32, 9.134], [2.76, 8.645, 8.162], [5.917, 1.379, 9.642], [3.383, 3.896, 13.611], [8.089, 6.135, 5.525], [7.242, 4.876, 6.171], [7.376, 9.115, 12.203], [4.53, 2.295, 9.668], [3.954, 2.108, 17.835], [6.336, 0.711, 5.269], [4.498, 10.436, 12.718], [3.024, 5.596, 10.655], [6.229, 2.314, 7.308], [6.485, 5.828, 13.761], [2.027, 4.304, 12.795], [0.662, 1.818, 6.782], [0.393, 9.435, 6.175], [3.767, 2.085, 8.243], [6.037, 2.273, 5.71], [2.039, 2.406, 6.206], [8.977, 3.139, 7.98], [6.831, 1.205, 8.309], [0.743, 10.487, 11.398], [0.237, 0.528, 5.876], [6.647, 10.227, 7.688], [4.456, 2.57, 5.57], [3.451, 2.866, 6.825], [8.823, 8.688, 11.678], [1.895, 8.942, 5.733], [1.779, 4.752, 11.261], [9.952, 2.892, 6.697], [6.951, 3.549, 5.199], [3.434, 4.455, 7.107], [9.718, 8.455, 5.582], [8.378, 7.651, 6.117], [4.869, 3.878, 9.743], [1.653, 3.434, 10.317], [3.227, 8.516, 6.588], [10.058, 9.673, 12.151], [0.515, 5.707, 11.3], [1.922, 0.422, 12.422], [3.613, 6.975, 6.261], [4.595, 4.494, 12.696], [5.631, 6.068, 10.996], [6.135, 9.835, 6.19], [8.847, 6.033, 9.955], [0.512, 7.299, 9.026], [9.156, 7.196, 12.269], [0.296, 9.447, 7.788], [5.799, 5.492, 6.565], [5.336, 5.966, 12.656], [1.422, 9.553, 10.231], [1.523, 0.175, 22.271], [5.358, 8.93, 21.792], [9.128, 5.865, 17.917], [0.155, 0.179, 23.744], [1.28, 7.206, 20.071], [9.36, 1.925, 23.372], [1.523, 7.175, 22.27], [9.36, 8.924, 23.374], [1.232, 8.873, 18.09], [5.387, 0.659, 16.001], [4.002, 0.331, 19.793], [4.478, 7.327, 12.898], [5.403, 7.178, 23.75], [7.828, 7.213, 18.485], [8.215, 0.175, 23.8], [5.267, 5.37, 19.613], [2.635, 1.925, 21.988], [10.307, 5.427, 19.576], [6.446, 3.72, 20.133], [3.375, 4.68, 15.01], [0.156, 7.178, 23.745], [8.215, 3.676, 23.798], [4.108, 8.924, 23.375], [6.772, 7.176, 22.276], [3.713, 7.279, 16.425], [0.108, 5.431, 21.787], [2.493, 0.166, 18.376], [7.883, 1.926, 21.988], [9.198, 0.144, 20.03], [1.39, 1.954, 18.179], [4.693, 9.257, 16.465], [1.523, 3.676, 22.271], [5.124, 8.955, 19.748], [8.214, 7.174, 23.801], [5.404, 0.177, 23.749], [7.884, 5.426, 21.987], [9.351, 3.659, 19.498], [5.216, 2.027, 19.744], [7.886, 8.925, 21.988], [5.404, 3.677, 23.75], [4.107, 5.425, 23.376], [1.361, 5.384, 18.17], [1.274, 3.674, 20.156], [4.108, 1.924, 23.377], [7.852, 0.152, 18.53], [6.522, 7.217, 20.114], [0.109, 8.93, 21.788], [5.357, 5.43, 21.793], [3.72, 8.942, 18.321], [0.155, 3.677, 23.743], [2.963, 3.676, 23.798], [6.289, 5.92, 17.837], [4.016, 7.054, 19.816], [10.312, 1.917, 19.578], [5.933, 8.573, 15.09], [6.772, 0.174, 22.277], [6.515, 0.16, 20.151], [9.196, 1.433, 17.877], [9.206, 7.198, 20.014], [2.963, 0.175, 23.799], [2.602, 7.124, 18.375], [0.108, 1.93, 21.786], [2.636, 8.926, 21.984], [1.243, 0.108, 20.069], [9.359, 5.425, 23.373], [6.772, 3.676, 22.276], [5.357, 1.931, 21.792], [2.494, 3.669, 18.573], [6.262, 9.06, 18.01], [2.962, 7.175, 23.798], [10.396, 8.894, 19.668], [2.635, 5.426, 21.986], [4.87, 5.416, 16.309], [8.432, 3.674, 16.914], [2.243, 6.963, 14.418], [5.207, 8.911, 10.05], [0.618, 10.009, 15.596], [5.568, 3.46, 16.19], [8.883, 8.933, 18.096], [3.842, 5.179, 18.003], [8.27, 6.971, 14.794], [2.884, 10.274, 16.377], [7.265, 3.229, 13.372], [5.66, 8.953, 13.248], [3.944, 3.644, 19.959], [6.425, 1.74, 18.065]]}, "structure_after_r2SCAN": {"cell_angstrom": [10.5, 10.5, 29.0], "elements": "O O Si Si O O O O O Si O O O Si Si Si O O Si O Si O O Si O Si O Si O O O O O O O Si Si O Si O Si Si Si O O O Si Si O Si O O O O Si O O Si O O O O O O Si O O O O O Si O Hf O O O O Hf Hf Hf O O O O O Hf O Hf O Hf O O O O Hf Hf O O Hf O O O Hf Hf Hf O O O O Hf O O Hf O O Hf Hf O O O O O O O O Hf O Hf O O O O Hf O O O Hf Hf O Hf O O Hf O Sc Tl Tl Tl Tl O O O Tl O Tl Sc O O", "tags": "01011100010100111110101100111011011000000010000101000001101110110101001122121222111121212111222212121112122211222112112212211112111212212221121211111111111111", "positions_angstrom": [[4.548, 9.423, 6.24], [9.831, 3.488, 9.299], [1.286, 8.733, 8.85], [0.528, 2.478, 9.736], [3.602, 2.239, 13.518], [3.715, 1.724, 10.905], [8.358, 1.677, 8.411], [8.595, 7.397, 7.704], [8.01, 4.345, 7.516], [4.529, 5.443, 10.019], [7.079, 8.586, 5.751], [0.125, 1.34, 10.802], [4.397, 6.359, 8.628], [4.321, 5.8, 7.131], [5.693, 1.892, 16.781], [3.488, 1.064, 12.402], [8.934, 8.629, 10.018], [8.862, 4.494, 12.238], [9.436, 5.725, 11.488], [0.946, 1.65, 8.393], [9.356, 7.317, 9.134], [2.76, 8.645, 8.162], [5.921, 1.391, 9.638], [3.513, 3.867, 13.597], [8.089, 6.135, 5.525], [7.242, 4.876, 6.171], [7.43, 9.16, 12.155], [4.54, 2.308, 9.66], [4.362, 1.992, 17.802], [6.336, 0.711, 5.269], [4.55, 10.397, 12.616], [3.066, 5.604, 10.678], [6.229, 2.314, 7.308], [6.583, 5.74, 13.759], [2.128, 4.273, 12.818], [0.662, 1.818, 6.782], [0.393, 9.435, 6.175], [3.767, 2.085, 8.243], [6.037, 2.273, 5.71], [2.039, 2.406, 6.206], [8.977, 3.139, 7.98], [6.831, 1.205, 8.309], [0.785, 10.489, 11.403], [0.237, 0.528, 5.876], [6.647, 10.227, 7.688], [4.456, 2.57, 5.57], [3.451, 2.866, 6.825], [8.871, 8.688, 11.66], [1.895, 8.942, 5.733], [1.831, 4.752, 11.3], [9.952, 2.892, 6.697], [6.951, 3.549, 5.199], [3.434, 4.455, 7.107], [9.718, 8.455, 5.582], [8.378, 7.651, 6.117], [4.885, 3.887, 9.714], [1.664, 3.456, 10.323], [3.227, 8.516, 6.588], [10.105, 9.662, 12.142], [0.563, 5.703, 11.349], [1.975, 0.418, 12.412], [3.613, 6.975, 6.261], [4.677, 4.49, 12.634], [5.703, 6.06, 10.963], [6.135, 9.835, 6.19], [8.889, 6.02, 9.952], [0.512, 7.299, 9.026], [9.165, 7.192, 12.251], [0.296, 9.447, 7.788], [5.799, 5.492, 6.565], [5.461, 5.944, 12.635], [1.451, 9.56, 10.222], [1.944, 0.052, 22.242], [5.778, 8.807, 21.763], [9.529, 5.714, 17.896], [0.575, 0.056, 23.715], [1.696, 7.087, 20.044], [9.78, 1.802, 23.342], [1.943, 7.053, 22.241], [9.78, 8.801, 23.345], [1.61, 8.747, 18.066], [5.745, 0.534, 15.934], [4.428, 0.221, 19.759], [4.657, 7.34, 12.88], [5.824, 7.056, 23.721], [8.247, 7.072, 18.45], [8.635, 0.052, 23.771], [5.678, 5.245, 19.58], [3.055, 1.802, 21.958], [10.717, 5.285, 19.554], [6.862, 3.6, 20.08], [3.602, 4.596, 15.019], [0.576, 7.055, 23.716], [8.635, 3.553, 23.769], [4.528, 8.801, 23.346], [7.192, 7.053, 22.247], [4.084, 7.165, 16.415], [0.528, 5.308, 21.758], [2.909, 0.056, 18.384], [8.303, 1.803, 21.959], [9.602, 0.022, 20.0], [1.798, 1.829, 18.159], [5.064, 9.133, 16.49], [1.943, 3.553, 22.242], [5.545, 8.832, 19.731], [8.635, 7.052, 23.772], [5.824, 0.054, 23.72], [8.304, 5.304, 21.958], [9.755, 3.519, 19.461], [5.644, 1.918, 19.71], [8.306, 8.802, 21.959], [5.824, 3.554, 23.721], [4.527, 5.302, 23.347], [1.761, 5.257, 18.149], [1.68, 3.549, 20.123], [4.528, 1.801, 23.348], [8.266, 0.028, 18.496], [6.941, 7.088, 20.072], [0.529, 8.807, 21.759], [5.777, 5.307, 21.764], [4.104, 8.808, 18.348], [0.575, 3.554, 23.714], [3.383, 3.553, 23.769], [6.671, 5.821, 17.764], [4.434, 6.915, 19.804], [10.73, 1.789, 19.557], [6.232, 8.46, 15.034], [7.193, 0.052, 22.248], [6.936, 0.043, 20.113], [9.631, 1.282, 17.83], [9.618, 7.064, 19.983], [3.383, 0.052, 23.77], [3.007, 6.987, 18.386], [0.528, 1.807, 21.756], [3.057, 8.803, 21.955], [1.654, -0.02, 20.044], [9.78, 5.302, 23.344], [7.192, 3.553, 22.247], [5.777, 1.808, 21.763], [2.902, 3.544, 18.543], [6.651, 8.957, 17.967], [3.382, 7.052, 23.768], [10.791, 8.767, 19.653], [3.055, 5.303, 21.957], [5.225, 5.294, 16.272], [8.849, 3.525, 16.892], [2.472, 6.906, 14.56], [5.006, 8.963, 10.176], [0.826, 9.907, 15.839], [5.911, 3.336, 16.113], [9.282, 8.801, 18.062], [4.24, 5.066, 17.983], [8.357, 6.911, 14.825], [3.268, 10.123, 16.39], [7.357, 3.14, 13.356], [5.79, 8.991, 13.261], [4.354, 3.517, 19.925], [6.83, 1.614, 17.992]]}, "run_times": ["melt and quench of 2 cells with the learned potential PET-MAD, 64 runs (158 atoms): 2,250 to 5,019 s each on 4 vCPUs (AMD EPYC, Intel Xeon).", "r²SCAN relaxation, 125 runs (158 atoms): 89 to 966 s each on 16 vCPUs (AMD EPYC, Intel Xeon).", "HSE06 single point, 4 runs (158 atoms): 521 to 695 s each on 16 vCPUs (AMD EPYC, Intel Xeon)."]}